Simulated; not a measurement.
{"material": "amorphous SiO₂/largely crystalline HfO₂ with an oxide layer of 75% Al and 25% Li", "family": "dipole layers between amorphous silica and largely crystalline hafnia", "design": {"dopant": "Al", "codopant": "Li", "share": 25}, "added_cations_1e14_per_cm2": {"Al": 5.44, "Li": 1.81}, "method": "Learned potentials made this structure. NEP89 quenched the two films, and PET-MAD relaxed them, and then, with every mass set to 25 u, melted the middle of the stack at 5000 K, held it at 3200 K for 4.5 ps, cooled it to 1400 K in 9 ps and then to 100 K, and relaxed it. r²SCAN at 500 eV (PAW, Γ point, dipole correction) then relaxed it for up to 12 steps, towards 0.12 eV/Å. Atoms tagged 0 stayed where the potentials put them, and those tagged 2 moved as one body. The undoped stacks' and crystalline oxides' values were calculated beforehand in the DFT code, with the same PAW files. A threshold shift is the vacuum step of a blank, which is the same stack with a layer of HfO₂, less this stack's.", "check_against_measurements": "This method missed its check: for six elements, differences between mean shifts were 0.32 V off, where 0.25 was allowed and predicting no change gives 0.44. That supports a large change's direction, and not its size. The other quantities are unchecked. Measured with Al alone, in other stacks: +40 mV for each 10¹⁴/cm² (Suarez-Segovia et al., IEEE Electron Device Letters), and +0.12 V for 0.56 nm of its oxide (Zheng et al., IEEE Transactions on Electron Devices, 2022). No measured shift was compared for Li.", "limits": "There is no silicon channel, gate metal or fixed charge, and the layer was put at the interface by hand. The potentials have no explicit long-range electrostatics. PET-MAD's energies favour large dipoles more than r²SCAN's do, so it probably exaggerates differences between layers. The slab's free faces can set its gap. The melt's height is fixed by an assumed volume for each oxide, which the added thickness mostly repeats.", "note": "This is one small glass. Its step scatters from glass to glass by 0.6 to 1.2 V, depending on the layer, so only the mean of many is a prediction. A state's shares are as the DFT code divides it among the atoms, and another division would give other shares.", "zero_of_the_shifts": "The blank only adds HfO₂ to HfO₂, which should shift nothing, yet its vacuum step lies 0.26 ± 0.05 V from that of the stack with no layer, for an unknown cause. So the zero of these shifts is unsure by about that much, and those from the blank were mostly more negative than the measured ones.", "threshold_shift_of_all_cells_V": {"mean": -0.305, "standard_error": 0.081, "cells": 128, "mean_from_the_stack_with_no_layer": -0.041}, "r2SCAN": {"vacuum_step_hafnia_less_silica_eV": -2.434, "slab_gap_eV": 3.544, "highest_filled_state_shares": {"O": 0.94, "Si": 0.01, "Hf": 0.01, "Al": 0.03, "Li": 0.01}, "lowest_empty_state_shares": {"O": 0.4, "Si": 0.0, "Hf": 0.6, "Al": 0.0, "Li": 0.0}, "threshold_shift_V": 0.744, "largest_force_left_eV_per_angstrom": 0.13, "dopants": {"Al": {"effective_coordination_number": 4.21, "oxygen_bond_angstrom": 1.792, "share_of_its_oxygens_on_Si": 0.33, "share_of_its_oxygens_on_Hf": 0.67}, "Li": {"effective_coordination_number": 3.64, "oxygen_bond_angstrom": 2.044, "share_of_its_oxygens_on_Si": 0.62, "share_of_its_oxygens_on_Hf": 0.38}}, "Si_O_Si_bridges": 42, "oxygens_on_one_Si": 12, "O_O_bonds": 0}, "structure_from_the_learned_potentials": {"cell_angstrom": [10.5, 10.5, 28.0], "elements": "O O O O O O O O O Si O O Si Si O Si Si Si O O O O O O O Si O O O O O Si O O O O O O O O O O Si Si Si O Si O O O Si O O O Si Si O O Si Si Si O Si O Si Si O O Si O Si Si O Hf O O O O O O O Hf Hf O O O Hf Hf O Hf O O O Hf Hf O Hf O O O Hf O O O O O O Hf O O O O Hf O O Hf O Hf Hf O O O O Hf O Hf O O O O O Hf O Hf Hf O Hf Hf O Hf O Hf O O Al O Li O Al O O Al O O O O O Al Al O Al Li", "tags": "100100010010101110101101110110001101111000110010000000101110111110110000222121121221112121122211111112121211212221111122122112111222221221222122111111111111111111", "positions_angstrom": [[2.935, 2.168, 10.432], [7.977, 2.748, 6.798], [0.426, 9.484, 7.381], [8.858, 0.349, 14.074], [2.584, 2.646, 5.671], [4.185, 0.449, 6.132], [9.515, 9.741, 5.194], [1.458, 5.87, 9.69], [2.039, 4.202, 7.697], [7.746, 1.691, 7.994], [1.055, 9.649, 15.4], [6.371, 1.012, 7.537], [2.554, 0.941, 9.427], [0.568, 9.525, 5.754], [5.958, 4.227, 13.73], [5.314, 5.081, 9.632], [1.224, 6.739, 11.047], [9.56, 9.828, 8.168], [6.547, 10.326, 9.973], [1.297, 8.131, 5.257], [8.5, 6.049, 10.079], [3.785, 10.453, 9.712], [8.597, 4.931, 5.557], [10.227, 6.836, 11.694], [7.478, 2.182, 9.53], [4.222, 2.633, 11.317], [0.085, 3.268, 6.169], [7.515, 7.722, 11.804], [5.728, 6.092, 10.816], [8.351, 9.051, 7.413], [9.152, 0.88, 7.998], [5.559, 10.349, 6.79], [3.796, 2.97, 12.866], [1.643, 4.089, 17.331], [2.138, 6.81, 7.432], [1.19, 0.328, 9.999], [9.701, 9.254, 9.662], [3.631, 4.567, 14.905], [8.321, 5.434, 12.731], [9.245, 4.48, 8.141], [2.243, 1.184, 7.823], [7.773, 6.522, 7.508], [8.633, 6.508, 11.617], [2.234, 8.547, 15.296], [9.147, 3.828, 6.632], [1.614, 5.299, 5.374], [4.642, 3.503, 14.211], [8.038, 7.598, 5.171], [1.598, 0.23, 5.421], [6.657, 4.666, 8.768], [1.607, 3.85, 6.179], [4.051, 5.562, 8.691], [10.165, 6.702, 6.537], [6.602, 9.758, 5.65], [6.888, 1.217, 10.699], [1.216, 6.734, 6.097], [5.508, 1.636, 11.454], [1.862, 7.213, 14.537], [5.142, 9.604, 9.611], [2.69, 1.112, 6.254], [5.889, 7.444, 11.686], [2.236, 6.001, 12.052], [0.456, 9.56, 10.658], [5.05, 8.464, 10.73], [9.412, 0.768, 12.604], [8.066, 5.465, 8.688], [4.793, 3.826, 10.45], [10.242, 2.122, 12.702], [8.619, 6.443, 6.135], [5.19, 9.317, 8.022], [2.451, 5.576, 8.445], [8.099, 9.102, 5.801], [5.591, 3.967, 21.012], [4.121, 7.468, 22.399], [2.825, 2.221, 22.774], [4.324, 9.02, 18.78], [5.268, 9.218, 22.824], [0.529, 4.436, 14.246], [5.247, 7.445, 13.173], [8.12, 3.969, 20.822], [7.174, 0.504, 17.104], [6.707, 5.718, 21.302], [1.457, 2.221, 21.299], [9.957, 0.333, 17.251], [6.703, 3.949, 17.154], [7.368, 7.578, 17.369], [1.458, 9.22, 21.297], [8.289, 3.846, 18.689], [0.019, 2.218, 22.826], [8.43, 0.41, 18.73], [9.56, 5.446, 19.273], [2.826, 9.222, 22.771], [2.824, 5.724, 22.773], [4.121, 0.468, 22.402], [3.025, 4.008, 18.744], [3.631, 9.217, 14.85], [0.477, 2.27, 17.393], [1.802, 2.24, 19.209], [8.35, 3.307, 14.556], [4.277, 5.655, 18.311], [3.156, 0.507, 18.649], [2.871, 7.47, 20.814], [2.254, 8.046, 16.904], [5.266, 5.717, 22.824], [10.288, 10.014, 12.054], [8.075, 5.72, 22.778], [4.275, 2.464, 18.428], [5.904, 9.276, 17.426], [0.341, 3.97, 21.012], [9.295, 8.845, 15.883], [0.342, 7.47, 21.011], [0.019, 9.219, 22.824], [9.372, 7.469, 22.404], [9.49, 9.083, 18.965], [6.969, 2.167, 19.104], [6.096, 5.896, 17.194], [9.702, 4.052, 17.244], [2.107, 5.395, 13.9], [4.12, 3.967, 22.402], [8.121, 0.469, 20.82], [9.514, 2.171, 18.894], [8.077, 2.221, 22.779], [8.122, 7.468, 20.82], [0.389, 8.96, 17.451], [6.925, 9.402, 19.173], [6.708, 2.22, 21.304], [1.742, 9.232, 19.095], [7.991, 1.031, 11.841], [7.021, 5.734, 19.054], [2.871, 0.47, 20.816], [5.593, 0.47, 21.012], [9.374, 0.468, 22.403], [0.342, 0.469, 21.008], [1.456, 5.721, 21.298], [3.154, 7.45, 18.626], [5.268, 2.218, 22.829], [6.709, 9.219, 21.302], [5.837, 2.066, 17.19], [5.595, 7.468, 21.011], [9.371, 3.969, 22.406], [8.076, 9.222, 22.777], [8.688, 7.218, 18.889], [2.868, 3.97, 20.818], [0.018, 5.72, 22.827], [0.337, 5.318, 17.956], [10.327, 7.006, 17.539], [7.409, 1.753, 14.062], [4.909, 7.45, 16.481], [10.037, 3.018, 14.206], [7.346, 6.16, 15.351], [1.759, 5.812, 19.14], [7.551, 4.791, 14.125], [2.057, 0.868, 17.121], [1.508, 8.333, 10.778], [0.098, 1.847, 15.443], [6.518, 8.975, 15.308], [4.637, 0.338, 17.152], [7.888, 7.88, 15.62], [9.949, 0.072, 15.397], [5.001, 2.298, 15.293], [5.066, 8.166, 14.732], [3.453, 0.681, 15.615]]}, "structure_after_r2SCAN": {"cell_angstrom": [10.5, 10.5, 28.0], "elements": "O O O O O O O O O Si O O Si Si O Si Si Si O O O O O O O Si O O O O O Si O O O O O O O O O O Si Si Si O Si O O O Si O O O Si Si O O Si Si Si O Si O Si Si O O Si O Si Si O Hf O O O O O O O Hf Hf O O O Hf Hf O Hf O O O Hf Hf O Hf O O O Hf O O O O O O Hf O O O O Hf O O Hf O Hf Hf O O O O Hf O Hf O O O O O Hf O Hf Hf O Hf Hf O Hf O Hf O O Al O Li O Al O O Al O O O O O Al Al O Al Li", "tags": "100100010010101110101101110110001101111000110010000000101110111110110000222121121221112121122211111112121211212221111122122112111222221221222122111111111111111111", "positions_angstrom": [[2.921, 2.138, 10.496], [7.977, 2.748, 6.798], [0.426, 9.484, 7.381], [8.875, 0.298, 14.032], [2.584, 2.646, 5.671], [4.185, 0.449, 6.132], [9.515, 9.741, 5.194], [1.435, 5.835, 9.677], [2.039, 4.202, 7.697], [7.746, 1.691, 7.994], [1.056, 9.358, 15.25], [6.371, 1.012, 7.537], [2.547, 0.935, 9.432], [0.568, 9.525, 5.754], [6.376, 3.608, 13.708], [5.313, 5.071, 9.602], [1.258, 6.716, 11.029], [9.56, 9.828, 8.168], [6.534, 10.333, 10.005], [1.297, 8.131, 5.257], [8.525, 6.093, 10.047], [3.79, 10.457, 9.718], [8.597, 4.931, 5.557], [10.268, 6.814, 11.698], [7.456, 2.188, 9.528], [4.232, 2.648, 11.306], [0.085, 3.268, 6.169], [7.525, 7.713, 11.792], [5.743, 6.048, 10.804], [8.351, 9.051, 7.413], [9.152, 0.88, 7.998], [5.559, 10.349, 6.79], [3.88, 3.173, 12.867], [1.696, 3.852, 17.239], [2.138, 6.81, 7.432], [1.188, 0.31, 10.005], [9.703, 9.225, 9.648], [4.246, 4.683, 14.917], [8.324, 5.411, 12.648], [9.245, 4.48, 8.141], [2.243, 1.184, 7.823], [7.773, 6.522, 7.508], [8.667, 6.522, 11.584], [2.292, 8.319, 15.213], [9.147, 3.828, 6.632], [1.614, 5.299, 5.374], [4.896, 3.356, 14.228], [8.038, 7.598, 5.171], [1.598, 0.23, 5.421], [6.657, 4.666, 8.768], [1.607, 3.85, 6.179], [4.051, 5.562, 8.691], [10.165, 6.702, 6.537], [6.602, 9.758, 5.65], [6.887, 1.23, 10.71], [1.216, 6.734, 6.097], [5.508, 1.653, 11.49], [2.143, 6.906, 14.513], [5.142, 9.6, 9.61], [2.69, 1.112, 6.254], [5.907, 7.406, 11.651], [2.353, 6.013, 11.973], [0.467, 9.516, 10.629], [5.066, 8.441, 10.718], [9.444, 0.685, 12.56], [8.066, 5.465, 8.688], [4.784, 3.794, 10.382], [10.39, 1.962, 12.613], [8.619, 6.443, 6.135], [5.19, 9.317, 8.022], [2.451, 5.576, 8.445], [8.099, 9.102, 5.801], [5.622, 3.73, 20.918], [4.152, 7.231, 22.306], [2.856, 1.984, 22.681], [4.357, 8.775, 18.724], [5.298, 8.981, 22.731], [1.13, 4.093, 14.136], [5.241, 7.291, 13.125], [8.151, 3.732, 20.728], [7.184, 0.28, 17.044], [6.738, 5.481, 21.209], [1.488, 1.984, 21.206], [9.96, 0.128, 17.134], [6.743, 3.702, 17.034], [7.38, 7.333, 17.272], [1.489, 8.983, 21.203], [8.317, 3.628, 18.587], [0.05, 1.981, 22.732], [8.457, 0.177, 18.634], [9.587, 5.226, 19.179], [2.857, 8.986, 22.678], [2.855, 5.487, 22.68], [4.152, 0.231, 22.308], [3.061, 3.782, 18.656], [3.662, 9.072, 14.812], [0.516, 2.031, 17.321], [1.818, 2.0, 19.111], [8.802, 3.352, 14.496], [4.298, 5.415, 18.223], [3.175, 0.239, 18.574], [2.902, 7.233, 20.721], [2.278, 7.87, 16.832], [5.297, 5.48, 22.731], [10.266, 9.891, 12.031], [8.106, 5.484, 22.685], [4.292, 2.225, 18.385], [5.928, 9.049, 17.355], [0.372, 3.733, 20.919], [9.293, 8.646, 15.786], [0.373, 7.233, 20.918], [0.05, 8.982, 22.731], [9.403, 7.232, 22.311], [9.522, 8.86, 18.86], [6.986, 1.948, 19.027], [6.082, 5.646, 17.057], [9.759, 3.815, 17.177], [2.59, 5.178, 13.716], [4.151, 3.73, 22.309], [8.152, 0.232, 20.726], [9.526, 1.933, 18.804], [8.108, 1.984, 22.686], [8.153, 7.231, 20.727], [0.41, 8.749, 17.34], [6.967, 9.145, 19.092], [6.739, 1.983, 21.211], [1.764, 8.978, 19.028], [8.026, 1.07, 11.828], [7.04, 5.494, 18.939], [2.902, 0.233, 20.722], [5.624, 0.233, 20.919], [9.404, 0.231, 22.31], [0.373, 0.232, 20.915], [1.487, 5.484, 21.205], [3.182, 7.224, 18.526], [5.298, 1.981, 22.736], [6.74, 8.982, 21.208], [5.845, 1.831, 17.155], [5.626, 7.231, 20.918], [9.402, 3.732, 22.312], [8.107, 8.985, 22.684], [8.709, 6.995, 18.784], [2.899, 3.733, 20.724], [0.049, 5.483, 22.733], [0.375, 5.097, 17.857], [10.355, 6.786, 17.436], [7.61, 2.012, 13.848], [4.907, 7.26, 16.435], [10.41, 2.857, 14.117], [7.354, 5.96, 15.247], [1.779, 5.581, 19.049], [7.772, 4.647, 14.064], [2.049, 0.529, 17.067], [1.535, 8.306, 10.737], [0.292, 1.608, 15.35], [6.525, 8.767, 15.256], [4.658, 0.109, 17.102], [7.895, 7.679, 15.532], [9.993, -0.134, 15.283], [4.907, 2.11, 15.293], [5.062, 7.989, 14.689], [3.478, 0.475, 15.55]]}, "run_times": ["melt and quench of 2 cells with the learned potential PET-MAD, 64 runs (162 atoms): 2,732 to 5,122 s each on 4 vCPUs (AMD EPYC, Intel Xeon).", "r²SCAN relaxation, 128 runs (162 atoms): 128 to 1,038 s each on 16 vCPUs (AMD EPYC, Intel Xeon).", "HSE06 single point, 4 runs (162 atoms): 562 to 957 s each on 16 vCPUs (AMD EPYC, Intel Xeon)."]}